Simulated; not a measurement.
{"formula": "Ca2Zn5Si3", "space_group": "P-4m2", "property": "orbital make-up of the electronic states", "method": {"name": "r²SCAN, with Löwdin's projections of the states", "program": "our DFT code", "known_error": "In our tests on 61 crystals, our DFT code and VASP agreed within 0.05 eV on a centre and 1 point on a share nine times in ten, but another choice of orbitals often changes a share by 10 to 60% of itself, and typically moves a centre by 0.1 eV, or by 0.3 for an early metal's d and 0.7 for a metal's p."}, "notes": ["Our DFT code projects the states on free atoms' orbitals, made orthogonal by Löwdin's method, and our own script averages over energy, so counts and shares are approximate.", "A shell's centre is the mean energy of the middle 80% of its filled states, over all its element's atoms, and its marks are the means around their 10% and 90% points. Its count includes its share of the bonds, so a formally empty shell has one too.", "In our tests against measurement (in arXiv:1505.05245 and arXiv:2007.11150), r²SCAN put the d states of Zn and Cd 1.6 to 3.2 eV too high.", "Energies are from the Fermi level, and states are counted down to −17 eV. A shell may have gaps between its marks, so its centre is a mean and needn't be a level. Weight in a distant band can pull a mark far out, and the centre too.", "Densities of states are of both spins, and are converged to about 5%, except beside narrow peaks and in dips. Those at the Fermi level are averaged over about 0.1 eV, so beside a steep edge they take in its tail.", "The empty d shell of Ca is projected on for the shares, and not for the counts.", "The d shell of Ca is wide enough to take in part of the neighbours' states, so its weight at the Fermi level can be too high."], "caution": "Some of these results are doubtful; see the notes after them.", "values": {"filled_shells": {"Zn 3d": {"electrons_per_atom": 10.0, "centre_eV": -7.55, "lower_mark_eV": -8.1, "upper_mark_eV": -6.9}, "Si 3p": {"electrons_per_atom": 3.4, "centre_eV": -4.01, "lower_mark_eV": -8.5, "upper_mark_eV": -1.0}}, "states_at_the_fermi_level_per_eV_per_atom": 0.32, "mean_states_per_eV_per_atom_in_ranges_from_the_fermi_level": {"−1.5 to 0 eV": 0.39, "−0.3 to 0 eV": 0.31, "0 to 0.3 eV": 0.27, "0 to 1.5 eV": 0.31}, "shares_at_the_fermi_level_percent": {"Ca 3d": 24, "Si 3p": 22, "Zn 3d": 1, "the rest": 53}, "states_at_the_fermi_level_per_eV_per_atom_of_its_element": {"Ca 3d": 0.39, "Zn 3d": 0.008, "Si 3p": 0.23}}, "structure": {"cell": {"a": 4.162, "c": 10.487}, "sites": [["Ca", "2g", 0, 0.5, 0.252], ["Zn", "1a", 0, 0, 0], ["Zn", "1b", 0.5, 0.5, 0], ["Zn", "1c", 0.5, 0.5, 0.5], ["Zn", "2g", 0, 0.5, 0.8609], ["Si", "1d", 0, 0, 0.5], ["Si", "2g", 0, 0.5, 0.6293]], "relaxed_in": "r²SCAN", "starting_structure": "a calculated one from the Alexandria database"}, "ground_state": {"method": "r²SCAN", "program": "our DFT code", "energy_above_hull_meV_per_atom": 119, "magnetic_order": "none"}, "notes_on_the_results": {"notes": ["Within 1.5 eV of the Fermi level the density of states, per eV and atom and averaged over about 0.1 eV, is highest (0.51) at +1.10 eV. Within 1.5 eV of the Fermi level it is lowest (0.19) at +0.80 eV.", "The rest of the states lies in shells that aren't named, such as most elements' outer s, or in no orbital, as between the atoms. At the Fermi level it is so large that the named shells are a poor description. Most metals' empty p shells aren't projected on, so their neighbours' counts and shares take in part of that weight.", "The remaining notes are on the crystal's structure and ground state.", "The crystal lies 119 meV per atom above another structure of this formula, one built by analogy with a form of Sr₂Zn₅Si₃, in space group P4mm."]}, "run_times": {"this_property": ["Our DFT code, r²SCAN single point with density of states, 2 runs (10 atoms, 324 k-points, 1,792-point k-mesh for the density of states): 12 to 68 s each on 16 vCPUs.", "Of these, the runs added for the analysis of the shells (methods run: r²SCAN) used 3.2 vCPU-minutes.", "Of these, the runs added for the analysis of the Fermi level (methods run: r²SCAN) used 18 vCPU-minutes.", "A calculation may also rest on runs that weren't added for it."]}}